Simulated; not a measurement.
{"formula": "NaPb2IO6", "space_group": "P2_1/c", "property": "Seebeck coefficient against doping and temperature", "of": {"carriers": "electrons"}, "method": {"name": "Boltzmann equation at a constant relaxation time, on r²SCAN's bands with spin–orbit coupling", "program": "The DFT code and BoltzTraP2 26.3.1", "known_error": "In our only tests with gaps over 1 eV in r²SCAN, on three oxides and TiCoSb, whose gaps reach 2.2 eV, it fell short of all 14 measured coefficients, typically by a third. Our checks add no k-points between the lines that a note describes, so a value can occasionally be off by several times what they show, above all where many bands cross near an edge, as in a supercell."}, "notes": ["Each mass is that of one parabolic band with as many electrons and the same conductivity or Seebeck coefficient.", "The values without an axis are for grains of all orientations side by side. In so low a symmetry the axes are the conductivity's principal ones, which are found anew at each doping and temperature.", "While one sign of carrier conducts, the coefficient depends on how the relaxation time changes with energy, and not on its length. The second set of values has scattering in proportion to the density of states, which in doped crystals missed measurements by more, nearly always falling short, and sometimes had the wrong sign.", "Doping only moves the Fermi level in the static crystal's bands, which is crude at 10²¹ per cm³. Phonon drag and polarons are left out, and whether the crystal can be so doped or so heated isn't calculated.", "The remaining notes are on the crystal's structure and ground state.", "The gap in r²SCAN is typically 20 to 30% too narrow, by our tests.", "With spin–orbit coupling a gap in r²SCAN is usually too narrow, so it needn't be nearer the real one than the gap without."], "caution": "Some of these results are doubtful; see the notes after them.", "structure": {"cell": {"a": 6.023, "b": 5.687, "c": 10.15, "beta": 125.73}, "sites": [["Na", "2a", 0, 0, 0], ["Pb", "4e", 0.2652, 0.0142, 0.7589], ["I", "2d", 0.5, 0, 0.5], ["O", "4e", 0.2077, 0.0363, 0.2796], ["O", "4e", 0.3233, 0.2057, 0.5577], ["O", "4e", 0.3306, 0.7373, 0.5204]], "relaxed_in": "r²SCAN", "starting_structure": "a calculated one from the Materials Project"}, "values": {"net_doping_per_cm3": [1e+18, 1e+19, 1e+20, 1e+21], "seebeck_coefficient_microvolt_per_K": {"300 K": [-510, -314, -141, -61], "600 K": [-629, -432, -245, -113], "900 K": [-708, -510, -316, -149]}, "seebeck_coefficient_with_scattering_by_density_of_states_microvolt_per_K": {"300 K": [-450, -254, -82, 25], "600 K": [-545, -347, -157, -6], "900 K": [-613, -415, -220, -48]}, "seebeck_coefficient_by_axis_microvolt_per_K": {"best conducting": {"300 K": [-506, -311, -137, -57], "600 K": [-622, -424, -237, -103], "900 K": [-696, -498, -304, -164]}, "second": {"300 K": [-518, -323, -150, -72], "600 K": [-647, -449, -263, -129], "900 K": [-726, -528, -334, -136]}, "third": {"300 K": [-504, -308, -131, -30], "600 K": [-610, -412, -224, -96], "900 K": [-694, -496, -303, -148]}}, "conductivity_over_relaxation_time_1e18_per_ohm_m_s": {"300 K": [0.024, 0.23, 2.1, 12], "600 K": [0.017, 0.17, 1.6, 10], "900 K": [0.011, 0.11, 1.1, 8.2]}, "conductivity_over_relaxation_time_by_axis_1e18_per_ohm_m_s": {"best conducting": {"300 K": [0.036, 0.36, 3.1, 17], "600 K": [0.025, 0.24, 2.2, 14], "900 K": [0.016, 0.16, 1.5, 11]}, "second": {"300 K": [0.024, 0.24, 2.2, 16], "600 K": [0.019, 0.19, 1.8, 13], "900 K": [0.014, 0.14, 1.4, 11]}, "third": {"300 K": [0.011, 0.11, 0.97, 4.0], "600 K": [0.0072, 0.072, 0.65, 3.5], "900 K": [0.0045, 0.045, 0.42, 2.9]}}, "fermi_level_above_the_conduction_band_bottom_eV": {"300 K": [-0.09, -0.03, 0.05, 0.2], "600 K": [-0.25, -0.13, 0.0, 0.17], "900 K": [-0.45, -0.27, -0.09, 0.12]}, "conductivity_mass_in_electron_masses": {"300 K": [1.2, 1.2, 1.3, 2.3], "600 K": [1.7, 1.7, 1.8, 2.8], "900 K": [2.5, 2.5, 2.6, 3.4]}, "seebeck_mass_in_electron_masses": {"300 K": [1.1, 1.1, 1.2, 2.1], "600 K": [1.4, 1.4, 1.5, 2.1], "900 K": [1.8, 1.8, 1.8, 2.0]}, "highest_power_factor_over_relaxation_time_1e10_W_per_m_K2_s": {"300 K": 4.4, "600 K": 13, "900 K": 19}, "doping_at_that_power_factor_per_cm3": {"300 K": 1e+21, "600 K": 9e+20, "900 K": 8e+20}, "seebeck_coefficient_at_that_power_factor_microvolt_per_K": {"300 K": -61, "600 K": -116, "900 K": -164}, "with_a_coefficient_of_at_least_100_microvolt_per_K": {"highest_power_factor_over_relaxation_time_1e10_W_per_m_K2_s": {"300 K": 4.2}, "doping_at_that_power_factor_per_cm3": {"300 K": 1e+20}, "seebeck_coefficient_at_that_power_factor_microvolt_per_K": {"300 K": -136}}, "gap_of_these_bands_eV": 3.26}, "ground_state": {"method": "r²SCAN", "program": "dft", "energy_above_hull_meV_per_atom": 0, "magnetic_order": "none"}, "notes_on_the_results": {"notes": ["The bands have a gap of 3.26 eV, against a gap of 3.42 eV without spin–orbit coupling.", "Within 0.3 eV of their bottom, the conduction bands have minima at Γ (one valley), at Γ (one valley, 0.21 eV higher), at the zone-boundary point k = (0.5, 0.5, −0.5) (one valley, 0.24 eV higher) and at the zone-boundary point k = (0.5, 0.5, −0.5) (one valley, 0.28 eV higher). Here k is in the reciprocal axes of the conventional cell. Valleys with a barrier of under 15 meV between them count as one. Where two bands cross, the interpolation can make the crossing look like a valley.", "The sums count the calculated bands' states within 1.2 eV of the band edges, with BoltzTraP2's limit on the Fermi function's argument (fd._FD_XMAX) set to 60. For the second set, our script finds the mean squared velocity at each energy in bins of 0.005 meV, on up to eight randomly shifted k-meshes.", "BoltzTraP2 interpolated the bands from 501 k-points that symmetry leaves distinct, and misses further points near the edges by about 1 meV. The crystal's lattice planes lie up to 8.2 Å apart, so each k-point near a band edge was put on a line of 16 across the zone, at right angles to those planes. As a check, the sums were repeated with lines of half as many, and with a Fourier series that is smoother from one line to the next, each time with other random shifts. That changes the given tables of Seebeck coefficients and conductivities by 1% or less, with a coefficient's size taken as at least 86 μV/K and at most 500.", "The highest power factor is sought among the dopings of 10¹⁷ to 10²¹ per cm³ that give the coefficient the carriers' own sign, and leave the Fermi level within 0.5 eV of the gap. At 300 K it is still rising at one of those limits. At 300 K its coefficient is under 100 μV/K in size, so the carriers' own conduction of heat would leave a poor thermoelectric."]}, "run_times": {"this_property": ["r²SCAN+SOC single point with band energies, 3 runs (20 atoms, 36 k-points): from 18 s (bands at 5 k-points) to 2.3 min (bands at 158 k-points) on 16 vCPUs (Intel Xeon), summing to 3.3 min.", "r²SCAN+SOC single point with band energies, 2 runs (20 atoms, 36 k-points, bands at 169 k-points): 63 s to 2.6 min each on 16 vCPUs (Intel Xeon).", "BoltzTraP2, band interpolation and Boltzmann transport, 3 runs (20 atoms, 16 bands): from 17 s (501 irreducible k-points) to 20 s (273 irreducible k-points) on 4 vCPUs (AMD EPYC), summing to 56 s.", "BoltzTraP2, band interpolation and search for valleys (20 atoms, 16 bands, 169 irreducible k-points): 4 s on 4 vCPUs (AMD EPYC).", "Together these used 1.9 vCPU-hours."]}}